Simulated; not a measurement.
{"formula": "BaSr4Zn", "space_group": "P4/mmm", "property": "magnetic ground state among collinear orders", "method": {"name": "r²SCAN", "program": "dft", "known_error": "On metals with no moment on V to Ni or in an f shell in our tests, it told rightly whether a magnet has a net moment or is an antiferromagnet in 4 of 7, gave moments to 7 of 18 that have no magnetic order, and made weak magnets' moments several times too large. Its competing phases and elements may have used any of our builds. Put on one zero, their energies agreed within 0.13 meV per atom in nine of ten, but about one magnetic run in fifty ended in another state."}, "notes": ["The moments are spins alone, and a site's is that within a sphere whose radius is about 0.4 of its atom's shortest bond.", "r²SCAN can give a metal moments that are too large, or that the real one lacks, and can choose the wrong order."], "caution": "Some of these results are doubtful; see the notes after them.", "structure": {"cell": {"a": 4.09, "c": 17.251}, "sites": [["Ba", "1a", 0, 0, 0], ["Sr", "2g", 0, 0, 0.3933], ["Sr", "2h", 0.5, 0.5, 0.2001], ["Zn", "1d", 0.5, 0.5, 0.5]], "relaxed_in": "r²SCAN", "starting_structure": "a calculated one from the Alexandria database"}, "values": {"magnetic_order": "ferromagnetic", "kind_of_order_is_decided_in_this_method": false, "net_moment_μB_per_formula_unit": 0.09, "magnetisation_T": 0.004, "site_moments_μB": {"Ba": -0.07, "Zn": 0.11}, "spin_polarisation_at_fermi_level_percent": -14, "list_of_orders": [{"order": "parallel spins", "energy_meV_per_magnetic_atom": 0}, {"order": "no moments", "energy_meV_per_magnetic_atom": 96}]}, "ground_state": {"method": "r²SCAN", "program": "dft", "energy_above_hull_meV_per_atom": 23}, "notes_on_the_results": {"notes": ["By their coarse meshes of k-points, the list's energies can be several meV off.", "The polarisation is averaged over about 0.1 eV, and is negative since it favours the minority spin.", "The magnetic order is undecided, since no order with opposed spins was tried. The values are for parallel spins.", "This is the lowest state found from two collinear starts. The list's distances and energies, per Zn, are from rougher runs with fewer k-points, on the structure relaxed from parallel spins. With the two compared states relaxed and with the full k-points, the best other state lies 105 meV per Zn higher."]}}